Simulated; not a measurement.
{"formula": "La2(SeO3)3", "space_group": "Pnma", "property": "point defect", "of": {"defect": "Gd on La's site"}, "method": {"name": "r²SCAN supercell at one k-point, searched from several starting structures in PBEsol, corrected for its size, and set against HSE06's band edges, with the 4f electrons of Gd held in the core, as many as Gd³⁺ has", "program": "VASP 6.6.1, with our DFT code for the band edges and the permittivity, and pydefect 0.10.1 for the correction", "known_error": "This sort of defect wasn't checked systematically, but donors' levels deeper than 0.1 eV were 0.4 eV from measured ones on average, and anion vacancies' 0.6 eV; any level at which the 4f shell of Gd gains or loses an electron is missing, and so is any charge that needs one; formation energies were 0.5 eV off for Schottky and Frenkel pairs, nearly all in halides, and a like calculation of neutral oxygen vacancies was 0.8 eV off."}, "notes": ["Charges from +2 to −2 were calculated, in a supercell of 112 atoms whose images lie 11.1 Å apart. There, at one mean-value k-point, away from Γ, VASP relaxed 19 defect structures with PBEsol, and then, with r²SCAN, the best at each charge that the defect held. A relaxation stops, often at its first step in the second functional, once it is predicted to gain under 4 meV more in the first or 8 meV in the second, and that gain is counted. One that runs out of steps may have up to 50 meV left. The size correction (after Kumagai and Oba) uses a static permittivity of 11.0 to 12.3 by axis.", "An electron that might trap itself beside it wasn't sought. Only the nearest neighbours are listed, so longer bonds may be left out.", "The remaining notes are on the crystal's structure and ground state.", "The gap in r²SCAN is typically 20 to 30% too narrow, by our tests."], "caution": "Some of these results are doubtful; see the notes after them.", "values": {"stable_charges": null, "transition_levels": null, "formation_energy_with_fermi_level_at_valence_band_top_eV": null, "formation_energy_with_fermi_level_in_mid_gap_eV": null}, "structure": {"cell": {"a": 8.476, "b": 14.327, "c": 7.1}, "sites": [["La", "8d", 0.1987, 0.0639, 0.1813], ["Se", "4c", 0.4572, 0.25, 0.408], ["Se", "8d", 0.0478, 0.1245, 0.68], ["O", "4c", 0.1565, 0.25, 0.0682], ["O", "8d", 0.0572, 0.6557, 0.7618], ["O", "8d", 0.0745, 0.0403, 0.8508], ["O", "8d", 0.1149, 0.575, 0.413], ["O", "8d", 0.2004, 0.0974, 0.534]], "relaxed_in": "r²SCAN", "starting_structure": "a measured one from the Crystallography Open Database"}, "ground_state": {"method": "r²SCAN", "program": "our DFT code", "energy_above_hull_meV_per_atom": 0, "magnetic_order": "none"}, "notes_on_the_results": {"notes": ["The band edges are HSE06's, by our DFT code, 5.1 eV apart. Aligned by the mean electrostatic potential, HSE06's valence-band top lies 0.59 eV below r²SCAN's, and its conduction-band bottom 0.42 eV above r²SCAN's, whose gap is 4.04 eV with the supercell's settings. Unless it is said below, a deep level stays put while those edges move, so its depth changes by that edge's shift.", "The defect's levels aren't settled, since at a charge of −2 the whole cell rearranged. Started from the same rearrangement, the perfect supercell gains nothing that matters in PBEsol, so the rearrangement is the defect's own, and reaches too far for this cell.", "The study goes on without counting those runs of the defect, so none of the numbers below is settled. As the Fermi level rises through the gap, the defect's charge goes from +1 to 0, then −2. (+1/0) lies 0.75 eV above the valence-band top and 4.30 eV below the conduction-band bottom: its hole traps itself on and around one O (one with 1 Gd, 1 La and 1 Se neighbours). That comes from the closed shell's own orbital, counted from the band edge, which avoids the self-interaction that spreads such a carrier. This level moves with that edge, so HSE06's shift is no part of its depth. In our tests a carrier that spreads this far over its neighbours came out 0.2 to 0.3 eV too deep in a cell of the usual size. This study doesn't try the perfect crystal, which may trap a hole as deeply by itself. (0/−2) lies 3.73 eV above the valence-band top and 1.33 eV below the conduction-band bottom. It takes more than one electron at once (negative U), and there the charge −1 lies 0.44 eV higher.", "At a charge of 0, it has 10 O at 2.38 to 2.84 Å, where La had 10 O at 2.48 to 2.81 Å. At a charge of −2, it has 9 O at 2.24 to 2.68 Å, where La had 10 O at 2.48 to 2.81 Å (of which 1 O is now 3.70 Å away), and 2 O atoms have moved 1.4 to 1.6 Å off their sites. At a charge of +1 the defect has the trapped hole. 30% of its orbital is on one O, with 45% in all on four more O and 15% on one Se nearby. The first O's bond to Se, of 1.69 Å, shortens by 0.01 Å, its bond to La, of 2.49 Å, lengthens by 0.06 Å, and its bond to Gd, of 2.56 Å, lengthens by 0.24 Å.", "Formation energy, not settled: 0.03 eV with the Fermi level in mid-gap (−0.72 eV at the valence-band top and −2.63 eV at the conduction-band bottom), under the conditions of growth that favour the defect most, with chemical potentials, counted from the elements at 0 K, of −9.02 eV for Gd and −9.36 eV for La, in equilibrium with solid Gd₂(SeO₃)₃ (structure by analogy). Where the energy is below zero, the defect would form until it had moved the Fermi level.", "At a charge of −2 the defect can capture a hole from the valence-band top, which frees 3.29 eV. Its luminescence isn't settled, since its levels aren't, so these numbers are only for information. The atoms then move, by 12.6 amu^½ Å in mass-weighted distance, and give 1.21 eV to phonons, so the emission peaks at 2.07 eV. Of that relaxation, 0.29 eV is the correction for the cell's size, mostly for the ions' polarisation beyond it. The motion and its forces are only those within the cell. By the forces that set off that motion, the phonons' mean energy is 48 meV, and so the Huang–Rhys factor is 25. That makes the band 0.57 eV wide at half its height in the cold, and 0.67 eV at 300 K. The two states' parabolas cross 0.89 eV up, which is the classical barrier to capture without light. Any error in HSE06's gap passes into these energies. This capture is at the level (−1/−2), 3.29 eV above the valence-band top and 1.77 eV below the conduction-band bottom. That isn't among the levels above, since the state at a charge of −1 misses being stable by 0.44 eV where it comes nearest. In that state, with one unpaired electron and 46% of the atoms' spin on one Se, it has 9 O at 2.23 to 2.65 Å, where La had 10 O at 2.48 to 2.81 Å (of which 1 O is now 3.29 Å away), and 3 O atoms have moved 0.7 to 0.8 Å off their sites.", "At a charge of −2 at least one starting structure didn't settle, or rearranged the whole cell, and is left out. The 4f electrons of Gd are held in the core, so any band edge, level or trapping that they would bring is left out. Much of the conduction-band bottom lies on La, whose 4f levels r²SCAN misplaces, so the defect's levels are less sure than usual.", "These further numbers aren't settled. Another state at a charge of −2 isn't counted, since the whole cell rearranged. If it is counted, then by r²SCAN's own states, at +2, 0, −1 and −2, without the trapped one, (0/−2) lies 1.49 eV below the conduction-band bottom.", "The remaining notes are on the crystal's structure and ground state.", "Learned potentials relaxed some other structures of this formula and put them higher, and DFT didn't calculate them, so one may still be lower."]}, "run_times": {"this_property": ["Our DFT code, r²SCAN single point (56 atoms, 12 k-points): 23 s on 4 vCPUs (AMD EPYC).", "Our DFT code, HSE06 single point with band energies (56 atoms, 8 k-points, bands at 1 k-point): 6.2 min on 32 vCPUs (AMD EPYC).", "Our DFT code, r²SCAN single point with band energies (56 atoms, 24 k-points, bands at 4 k-points): 18 s on 16 vCPUs (AMD EPYC).", "Our DFT code, r²SCAN DFPT Γ-point phonons, permittivity and Born charges with their ground state (56 atoms, 12 k-points, further k-points of its own for the field's response): 3.9 min on 16 vCPUs (AMD EPYC).", "pydefect, finite-size charge corrections, 29 runs: 2 to 8 s each on 4 vCPUs, summing to 84 s.", "Its runs, timed or not, include those on the perfect crystal, and any on an element, but not those behind its hull of competing phases."]}}